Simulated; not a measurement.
{"formula": "AcBi3S6", "space_group": "P2_1/m", "property": "point defect", "of": {"defect": "Ac on Bi's site", "site": ["Bi", "2e", 0.814, 0.25, 0.5206]}, "method": {"name": "HSE06 supercell at one k-point, with the atoms held where r²SCAN+rVV10 left them after a search in PBEsol, and corrected for its size", "program": "VASP 6.6.1, with our DFT code for the band gap and the permittivities, and pydefect 0.10.1 for the correction", "known_error": "This sort of defect wasn't checked systematically, but donors' levels deeper than 0.1 eV were 0.3 eV from measured ones on average, and anion vacancies' 0.5 eV."}, "notes": ["Charges from +2 to −2 were calculated, in a supercell of 60 atoms whose images lie 11.6 Å apart. There, at one mean-value k-point, away from Γ, VASP relaxed 18 defect structures with PBEsol, and then, with r²SCAN+rVV10, the best at each charge that the defect held. A relaxation stops, often at its first step in the second functional, once it is predicted to gain under 4 meV more in the first or 8 meV in the second, and that gain is counted. One that runs out of steps may have up to 50 meV left. The size correction (after Kumagai and Oba) uses a static permittivity of 22 to 51 by axis. Of three sites it is on the one that is lowest at a charge of 0, by 0.26 and 0.43 eV in PBEsol. Its other charges were started only there, and on another site its levels may differ.", "An electron that might trap itself beside it wasn't sought. This Ac has no valence electron left to give once the defect's charge is 0, so at +2 the further holes are on the host's atoms. Only the nearest neighbours are listed, so longer bonds may be left out.", "The remaining notes are on the crystal's structure and ground state.", "Without spin–orbit coupling, the gap in r²SCAN+rVV10 of a compound of Pb, Bi or Po can be far wider than the real one, as it is in PbTe and Bi₂Te₃.", "With spin–orbit coupling a gap in r²SCAN+rVV10 is usually too narrow, so it needn't be nearer the real one than the gap without."], "caution": "Some of these results are doubtful; see the notes after them.", "values": {"host_band_gap_eV": 2.04, "stable_charges": [2, 0], "further_charges_may_be_stable": true, "transition_levels": [{"charges": "+2/0", "above_valence_band_eV": 0.15, "below_conduction_band_eV": 1.89}]}, "structure": {"cell": {"a": 11.604, "b": 4.088, "c": 11.766, "beta": 107.63}, "sites": [["Bi", "2e", 0.0551, 0.25, 0.1645], ["Bi", "2e", 0.3445, 0.25, 0.9042], ["Bi", "2e", 0.814, 0.25, 0.5206], ["Ac", "2e", 0.4545, 0.25, 0.3059], ["S", "2e", 0.0256, 0.25, 0.3835], ["S", "2e", 0.0996, 0.25, 0.9259], ["S", "2e", 0.3816, 0.25, 0.5353], ["S", "2e", 0.5745, 0.25, 0.8969], ["S", "2e", 0.6994, 0.25, 0.2486], ["S", "2e", 0.7572, 0.25, 0.7247]], "relaxed_in": "r²SCAN+rVV10", "starting_structure": "a calculated one from the Open Quantum Materials Database"}, "ground_state": {"method": "r²SCAN+rVV10", "program": "our DFT code", "energy_above_hull_meV_per_atom": 0, "magnetic_order": "none"}, "notes_on_the_results": {"notes": ["VASP then ran HSE06 on two of the defect's structures and on the perfect cell, with the atoms held. Those are the states that were stable in r²SCAN or might become so, and the hybrid hasn't tested any other charge. The valence-band top is the perfect cell's highest level, moved by r²SCAN's step from its k-point to the true top, and the gap of 2.0 eV is HSE06's by our DFT code. These values leave out spin–orbit coupling, which narrows the ground state's gap by 0.62 eV.", "As the Fermi level rises through the gap, the defect's charge goes from +2 to 0. (+2/0) lies 0.15 eV above the valence-band top and 1.89 eV below the conduction-band bottom. It takes more than one electron at once, and there the charge +1 lies at most 0.15 eV higher (which is what a free hole adds to the charge of 0), so the size of any negative U isn't known. No negative state was found to be stable in the gap.", "Counting from the valence-band top, the study from r²SCAN+rVV10's energies, in the same gap, has (+2/0) at 0.03 eV.", "At a charge of 0, it has 7 S at 2.97 to 3.10 Å, where Bi had 6 S at 2.68 to 3.07 Å, and lies 0.3 Å off the site. At a charge of +2, it has 7 S at 2.90 to 3.13 Å, where Bi had 6 S at 2.68 to 3.07 Å, and lies 0.7 Å off the site, and 2 S atoms have moved 0.7 to 0.8 Å off their sites, and two S have formed a bond of 2.11 Å.", "That near the valence-band top, and at so high a charge, (+2/0) may not lie in the gap at all, given the error of the correction for the cell's size."]}, "run_times": {"this_property": ["Our DFT code, r²SCAN single point, 2 runs (20 atoms): 63 s (18 k-points) and 72 s (84 k-points) on 4 vCPUs (Intel Xeon).", "Our DFT code, r²SCAN single point with band energies, 3 runs (20 atoms, 18 k-points): from 47 s (bands at 35 k-points) to 75 s (bands at 67 k-points) on 4 vCPUs (Intel Xeon), summing to 3.2 min.", "Our DFT code, r²SCAN single point with band energies (20 atoms, 48 k-points, bands at 4 k-points): 26 s on 16 vCPUs (Intel Xeon).", "Our DFT code, HSE06 single point with band energies (20 atoms, 15 k-points, bands at 3 k-points): 1.9 min on 32 vCPUs (Intel Xeon).", "Our DFT code, r²SCAN DFPT Γ-point phonons, permittivity and Born charges with their ground state (20 atoms, 36 k-points, 144-point k-mesh for the field's response in a reduced basis): 36 min on 16 vCPUs (Intel Xeon).", "Our DFT code, r²SCAN DFPT permittivity and Born charges with their ground state (20 atoms, 120 k-points, 384-point k-mesh for the field's response in a reduced basis): 20 min on 16 vCPUs (Intel Xeon).", "pydefect, finite-size charge corrections, 20 runs: 2 to 4 s each on 4 vCPUs (AMD EPYC), summing to 52 s.", "Its runs, timed or not, include those on the perfect crystal, and the semilocal search for the defect's structures."]}}